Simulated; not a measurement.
{"formula": "Mg3HgTe4", "space_group": "P-43m", "property": "surface energy and band edges", "of": {"face": "(2 1 0)", "terminations": ["half a plane of Mg, with half a plane of Te at 0.75 Å, Mg (out of MgHg) at 1.44 Å and 2 Te at 2.15 Å beneath it as cut", "Hg (out of MgHg), with half a plane of Te at 0.73 Å, half a plane of Mg at 1.45 Å and 2 Te at 2.18 Å beneath it as cut"]}, "method": {"name": "r²SCAN+rVV10 on a slab, with HSE06 for the band edges that are marked so", "program": "dft", "known_error": "In our tests on ten faces, ionisation energies were on average 0.4 eV off in HSE06 and 0.8 in r²SCAN, and up to 1.1 and 1.7 too low (MgO), and seven faces' affinities 0.3 and 0.4 eV off on average, and up to 0.9 and 1.2; the surface energy is untested."}, "notes": ["Those differ slightly, which adds to the error of any difference between the runs, and can by itself fail a check.", "The band edges are the crystal's own, and leave out the face's states in the gap, which either side may hold.", "The cut isn't flat, but goes round some atoms.", "The cut breaks 5.4 Mg–Te (2.78 Å) and 3.2 Hg–Te (2.84 Å) bonds per nm², for the two new faces together.", "The slab's two sides differ, so its energy and stress are their means, and any pair of numbers is in the order of the terminations.", "The slab is bare and stoichiometric. A learned potential (PET-OMat) chose its cut and starting positions, from which r²SCAN+rVV10 relaxed it, with its middle held. A reconstruction may have been missed.", "The remaining notes are on the crystal's structure and ground state.", "The gap in r²SCAN+rVV10 is typically 20 to 30% too narrow, by our tests.", "With spin–orbit coupling a gap in r²SCAN+rVV10 is usually too narrow, so it needn't be nearer the real one than the gap without."], "caution": "Some of these results are doubtful; see the notes after them.", "values": {"mean_surface_energy_J_per_m2": 0.44, "ionisation_energy_eV": [6.19, 5.67], "electron_affinity_eV": [4.62, 4.11], "ionisation_energy_hse06_eV": [6.41, 5.88], "electron_affinity_hse06_eV": [4.42, 3.89], "filled_surface_states_above_valence_top_eV": 0.22, "mean_tensile_surface_stress_averaged_over_directions_N_per_m": 0.1, "outer_atoms_move_out_from_slab_middle_A": [{"Mg": -2.33}, {"Hg": -1.33}]}, "structure": {"cell": {"a": 6.459}, "sites": [["Mg", "3c", 0, 0.5, 0.5], ["Hg", "1a", 0, 0, 0], ["Te", "4e", 0.2538, 0.2538, 0.2538]], "relaxed_in": "r²SCAN+rVV10", "starting_structure": "a calculated one, made by putting other elements into a structure from the Materials Project or the Crystallography Open Database and relaxing it with the learned potential PET-OMat", "slab": {"atoms": 48, "thickness_A": 17.3, "surface_cell": {"a": 6.46, "b": 14.44, "gamma": 90.0}}}, "ground_state": {"method": "r²SCAN+rVV10", "program": "dft", "energy_above_hull_meV_per_atom": 10, "magnetic_order": "none"}, "notes_on_the_results": {"notes": ["Relaxing forms new Mg–Te bonds of 3.09 Å in place of severed ones.", "It moves Mg atoms by up to 2.6 Å, so the values are of a face that has rearranged, and may no longer end as it was cut.", "The values leave out spin–orbit coupling, which takes the crystal's gap from 1.56 to 1.32 eV, and can move both band edges."]}, "run_times": {"this_property": ["The learned potential PET-OMat, first guess at the structure, which DFT may not use (8 atoms): 8 s on 4 vCPUs (Intel Xeon).", "The learned potential PET-OMat, screening and relaxations of candidate slabs, 3 runs (at most 128 atoms): from 75 s (1 face) to 3.3 min (9 faces) on 16 vCPUs (AMD EPYC), summing to 6.2 min.", "r²SCAN+rVV10 single point, 11 runs: from 11 s (24 atoms, 16 k-points, cell with vacuum) to 1.8 min (48 atoms, 36 k-points, cell with vacuum) on 16 vCPUs (AMD EPYC), summing to 7.0 min.", "r²SCAN+rVV10 single point, 7 runs: from 7 s (8 atoms, 4×4×4 k-mesh) to 28 s (24 atoms, 4 k-points, cell with vacuum) on 4 vCPUs (AMD EPYC), summing to 1.8 min.", "r²SCAN+rVV10 relaxation in a fixed cell, 5 runs (cell with vacuum): from 22 s (24 atoms, 9 k-points, 8 steps) to 85 s (48 atoms, 6 k-points, 7 steps) on 16 vCPUs (AMD EPYC), summing to 4.1 min.", "r²SCAN+rVV10 relaxation in a fixed cell (16 atoms, 9 k-points, cell with vacuum, 8 steps): 20 s on 4 vCPUs (AMD EPYC 9R45).", "r²SCAN+rVV10 single point with band energies, 3 runs (cell with vacuum): from 26 s (24 atoms, 16 k-points, bands at 11 k-points) to 1.7 min (48 atoms, 8 k-points, bands at 17 k-points) on 16 vCPUs (AMD EPYC), summing to 3.3 min.", "r²SCAN+rVV10 single point with band energies (8 atoms, 32 k-points, bands at 1 k-point): 7 s on 4 vCPUs (AMD EPYC).", "HSE06 single point (8 atoms, 32 k-points): 8 s on 16 vCPUs (AMD EPYC).", "HSE06 single point, 4 runs (cell with vacuum): from 84 s (16 atoms, 4 k-points) to 20 min (32 atoms, 4 k-points) on 16 vCPUs (AMD EPYC), summing to 34 min.", "r²SCAN+rVV10 relaxation in a fixed cell, 2 runs (4 k-points, cell with vacuum): 5.9 min (32 atoms, 10 steps) and 7.7 min (48 atoms, 7 steps) on 16 vCPUs (AMD EPYC).", "r²SCAN+rVV10 single point, 3 runs (cell with vacuum): from 36 s (32 atoms, 4 k-points) to 1.8 min (48 atoms, 9 k-points) on 16 vCPUs (AMD EPYC), summing to 3.2 min.", "r²SCAN+rVV10 single point with band energies (48 atoms, 9 k-points, bands at 12 k-points, cell with vacuum): 5.2 min on 16 vCPUs (AMD EPYC).", "Together these used 21 vCPU-hours.", "These runs were for 4 cuts of its faces together."]}}